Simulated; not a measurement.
{"material": "amorphous SiO₂/largely crystalline HfO₂ with an oxide layer of 75% U and 25% B", "family": "dipole layers between amorphous silica and largely crystalline hafnia", "design": {"dopant": "U", "codopant": "B", "share": 25}, "added_cations_1e14_per_cm2": {"B": 1.81, "U": 5.44}, "method": "Learned potentials made this structure. NEP89 quenched the two films, and PET-MAD relaxed them, and then, with every mass set to 25 u, melted the middle of the stack at 5000 K, held it at 3200 K for 4.5 ps, cooled it to 1400 K in 9 ps and then to 100 K, and relaxed it. r²SCAN at 500 eV (PAW, Γ point, dipole correction) then relaxed it for up to 12 steps, towards 0.12 eV/Å. Atoms tagged 0 stayed where the potentials put them, and those tagged 2 moved as one body. The undoped stacks' and crystalline oxides' values were calculated beforehand in the DFT code, with the same PAW files. A threshold shift is the vacuum step of a blank, which is the same stack with a layer of HfO₂, less this stack's.", "check_against_measurements": "This method missed its check: for six elements, differences between mean shifts were 0.32 V off, where 0.25 was allowed and predicting no change gives 0.44. That supports a large change's direction, and not its size. The other quantities are unchecked. No measured shift was compared for B. No measured shift was compared for U.", "limits": "There is no silicon channel, gate metal or fixed charge, and the layer was put at the interface by hand. The potentials have no explicit long-range electrostatics. PET-MAD's energies favour large dipoles more than r²SCAN's do, so it probably exaggerates differences between layers. The slab's free faces can set its gap. The melt's height is fixed by an assumed volume for each oxide, which the added thickness mostly repeats.", "note": "This is one small glass. Its step scatters from glass to glass by 0.6 to 1.2 V, depending on the layer, so only the mean of many is a prediction. A state's shares are as the DFT code divides it among the atoms, and another division would give other shares.", "zero_of_the_shifts": "The blank only adds HfO₂ to HfO₂, which should shift nothing, yet its vacuum step lies 0.26 ± 0.05 V from that of the stack with no layer, for an unknown cause. So the zero of these shifts is unsure by about that much, and those from the blank were mostly more negative than the measured ones.", "threshold_shift_of_all_cells_V": {"mean": -0.336, "standard_error": 0.064, "cells": 117, "mean_from_the_stack_with_no_layer": -0.076}, "r2SCAN": {"vacuum_step_hafnia_less_silica_eV": -2.227, "slab_gap_eV": 1.837, "highest_filled_state_shares": {"O": 0.85, "Si": 0.01, "Hf": 0.01, "U": 0.13, "B": 0.0}, "lowest_empty_state_shares": {"O": 0.09, "Si": 0.0, "Hf": 0.0, "U": 0.91, "B": 0.0}, "threshold_shift_V": 0.733, "largest_force_left_eV_per_angstrom": 0.069, "dopants": {"B": {"effective_coordination_number": 2.97, "oxygen_bond_angstrom": 1.37, "share_of_its_oxygens_on_Si": 0.33, "share_of_its_oxygens_on_Hf": 0.5}, "U": {"effective_coordination_number": 4.34, "oxygen_bond_angstrom": 2.008, "share_of_its_oxygens_on_Si": 0.15, "share_of_its_oxygens_on_Hf": 0.67}}, "Si_O_Si_bridges": 42, "oxygens_on_one_Si": 12, "O_O_bonds": 0}, "HSE06_on_that_structure": {"vacuum_step_hafnia_less_silica_eV": -2.374, "slab_gap_eV": 3.313}, "structure_from_the_learned_potentials": {"cell_angstrom": [10.5, 10.5, 30.0], "elements": "O Si Si O O Si Si O O Si O O Si O O O O O Si O O O O O O O O O Si O O Si O O O Si Si O O O Si O O O Si O O Si O O Si Si Si O Si O O O O Si O O Si Si Si O Si Si O O O O Hf Hf O Hf Hf O O O Hf Hf O O O O O O O O O O Hf O O O Hf Hf Hf O O O O O O Hf O Hf O O O O O O O O O Hf Hf Hf O O O Hf O O O Hf O O Hf Hf Hf O O Hf O O Hf O O Hf O Hf O U U O U O B O O O U U O O O O O O O O O B O O O O U O O", "tags": "10001011111010010011000010101010111011110000100001011100011010100010011012111211221212221212222112122111222112121122222121111112121121222211112211111111111111111111111111111", "positions_angstrom": [[9.965, 0.059, 9.888], [2.773, 7.508, 6.027], [5.548, 6.995, 6.831], [3.584, 1.217, 7.772], [0.913, 10.393, 11.985], [3.217, 6.475, 8.538], [10.148, 5.118, 10.579], [2.442, 7.384, 16.271], [4.913, 10.211, 9.49], [6.233, 9.953, 10.373], [7.537, 2.538, 9.272], [2.497, 7.604, 7.627], [7.322, 0.806, 12.915], [8.548, 8.969, 5.869], [0.393, 4.509, 6.606], [8.825, 0.976, 12.217], [6.854, 7.806, 7.343], [10.115, 5.268, 8.969], [3.974, 1.004, 9.317], [6.262, 8.38, 10.623], [9.142, 8.653, 8.44], [6.147, 5.694, 6.07], [2.276, 0.732, 5.64], [8.913, 0.657, 7.407], [8.78, 4.424, 11.156], [10.33, 0.14, 5.262], [0.984, 0.401, 15.512], [8.212, 4.478, 7.313], [10.348, 2.993, 18.456], [4.796, 1.503, 5.49], [10.203, 6.627, 11.212], [2.027, 4.667, 6.56], [2.868, 6.624, 10.074], [2.374, 9.724, 17.684], [4.82, 2.306, 9.82], [0.05, 9.358, 8.86], [6.042, 3.273, 9.367], [6.304, 0.209, 11.787], [4.622, 5.746, 19.851], [3.061, 8.777, 11.623], [6.69, 4.342, 6.77], [7.545, 0.778, 5.146], [4.416, 7.71, 5.875], [2.776, 3.269, 6.15], [9.844, 10.434, 11.526], [5.593, 3.934, 7.913], [2.401, 5.958, 5.592], [9.656, 5.201, 7.422], [9.346, 6.672, 6.811], [7.415, 6.52, 11.801], [8.824, 0.057, 5.874], [3.194, 7.137, 11.568], [2.002, 9.792, 10.922], [1.203, 8.805, 9.86], [1.202, 10.078, 5.967], [2.55, 5.073, 8.048], [4.798, 6.534, 8.192], [0.899, 4.266, 11.098], [6.244, 4.43, 10.477], [6.364, 1.635, 5.903], [7.3, 10.487, 14.282], [6.475, 1.238, 7.485], [7.307, 4.887, 11.606], [3.366, 1.736, 6.257], [7.773, 1.135, 8.469], [0.888, 9.844, 7.558], [6.078, 7.482, 11.946], [8.456, 7.984, 7.135], [6.737, 3.186, 5.658], [4.712, 6.644, 11.821], [7.477, 10.431, 9.483], [1.851, 8.677, 5.374], [5.647, 6.124, 17.813], [4.773, 2.244, 24.428], [6.436, 1.623, 21.155], [4.326, 9.786, 17.858], [1.396, 2.242, 21.206], [3.022, 1.095, 24.852], [0.055, 4.057, 17.248], [2.202, 6.454, 12.636], [3.02, 10.161, 23.325], [6.525, 10.16, 23.323], [10.129, 1.414, 21.35], [4.773, 3.496, 22.846], [9.846, 7.458, 20.352], [6.525, 8.787, 24.793], [10.023, 8.786, 24.804], [8.284, 8.748, 22.842], [6.132, 3.561, 15.094], [3.02, 6.348, 24.853], [6.65, 7.563, 20.943], [4.773, 0.772, 23.037], [10.02, 4.906, 23.329], [8.272, 6.024, 23.033], [6.524, 1.095, 24.851], [2.745, 7.635, 20.948], [8.549, 7.452, 16.788], [4.772, 7.494, 24.425], [0.756, 2.504, 15.682], [1.264, 8.748, 22.842], [8.275, 3.498, 22.844], [8.908, 3.246, 19.207], [7.359, 9.28, 16.988], [8.325, 5.343, 16.13], [1.272, 0.775, 23.036], [3.019, 4.907, 23.331], [4.771, 6.022, 23.038], [1.261, 6.384, 20.667], [4.782, 7.865, 18.489], [6.524, 3.536, 24.799], [10.193, 5.568, 13.663], [8.275, 0.775, 23.033], [8.469, 7.823, 14.751], [7.638, 6.549, 18.499], [1.271, 3.497, 22.849], [3.018, 8.787, 24.793], [6.522, 6.346, 24.852], [8.275, 2.242, 24.427], [6.522, 4.908, 23.328], [4.656, 7.877, 20.553], [4.774, 8.747, 22.842], [4.705, 9.848, 20.051], [4.147, 3.383, 19.888], [6.359, 8.909, 15.148], [6.285, 4.123, 17.652], [8.317, 0.464, 19.537], [1.566, 5.885, 18.866], [8.274, 7.494, 24.424], [6.726, 2.279, 13.136], [10.018, 3.534, 24.803], [8.311, 2.016, 20.737], [8.656, 0.176, 17.66], [1.269, 7.495, 24.426], [1.787, 4.41, 15.296], [10.019, 6.342, 24.854], [10.023, 10.156, 23.327], [10.022, 1.091, 24.854], [1.27, 6.023, 23.038], [4.692, 1.454, 20.263], [9.872, 9.161, 17.187], [4.652, 9.458, 15.957], [1.489, 5.68, 16.907], [3.022, 3.537, 24.804], [1.272, 2.241, 24.431], [4.752, 1.247, 18.266], [4.292, 3.059, 16.603], [8.261, 6.357, 20.646], [9.288, 2.838, 15.192], [7.942, 3.544, 16.487], [7.47, 1.704, 16.894], [6.507, 3.435, 13.785], [1.087, 2.977, 19.457], [1.004, 2.61, 13.67], [2.677, 0.598, 10.21], [1.394, 9.046, 16.004], [9.626, 7.298, 13.093], [10.19, 1.634, 17.549], [10.078, 5.105, 21.256], [7.031, 4.958, 21.112], [2.792, 4.849, 21.175], [9.215, 8.986, 12.064], [3.46, 3.881, 12.894], [3.918, 4.962, 17.121], [4.443, 1.608, 15.576], [10.443, 6.799, 16.617], [3.898, 4.659, 20.275], [0.665, 8.397, 14.275], [6.325, 7.061, 16.233], [6.035, 8.214, 13.339], [2.393, 2.552, 16.974], [1.71, 4.399, 13.09], [2.924, 1.036, 21.191], [6.807, 4.577, 13.108]]}, "structure_after_r2SCAN": {"cell_angstrom": [10.5, 10.5, 30.0], "elements": "O Si Si O O Si Si O O Si O O Si O O O O O Si O O O O O O O O O Si O O Si O O O Si Si O O O Si O O O Si O O Si O O Si Si Si O Si O O O O Si O O Si Si Si O Si Si O O O O Hf Hf O Hf Hf O O O Hf Hf O O O O O O O O O O Hf O O O Hf Hf Hf O O O O O O Hf O Hf O O O O O O O O O Hf Hf Hf O O O Hf O O O Hf O O Hf Hf Hf O O Hf O O Hf O O Hf O Hf O U U O U O B O O O U U O O O O O O O O O B O O O O U O O", "tags": "10001011111010010011000010101010111011110000100001011100011010100010011012111211221212221212222112122111222112121122222121111112121121222211112211111111111111111111111111111", "positions_angstrom": [[10.007, 0.066, 9.882], [2.773, 7.508, 6.027], [5.548, 6.995, 6.831], [3.584, 1.217, 7.772], [0.984, 10.371, 11.976], [3.217, 6.475, 8.538], [10.2, 5.033, 10.554], [2.911, 7.229, 16.073], [4.95, 10.209, 9.53], [6.279, 9.948, 10.403], [7.553, 2.543, 9.259], [2.497, 7.604, 7.627], [7.452, 0.739, 12.931], [8.548, 8.969, 5.869], [0.393, 4.509, 6.606], [8.917, 0.955, 12.195], [6.854, 7.806, 7.343], [10.115, 5.268, 8.969], [4.008, 0.998, 9.305], [6.342, 8.374, 10.65], [9.142, 8.653, 8.44], [6.147, 5.694, 6.07], [2.276, 0.732, 5.64], [8.913, 0.657, 7.407], [8.844, 4.355, 11.144], [10.33, 0.14, 5.262], [1.612, 0.298, 15.495], [8.212, 4.478, 7.313], [10.896, 2.845, 18.445], [4.796, 1.503, 5.49], [10.27, 6.562, 11.163], [2.027, 4.667, 6.56], [2.921, 6.608, 10.086], [2.776, 9.467, 17.708], [4.845, 2.298, 9.823], [0.05, 9.358, 8.86], [6.056, 3.274, 9.362], [6.385, 0.165, 11.842], [5.231, 5.643, 19.877], [3.116, 8.778, 11.596], [6.69, 4.342, 6.77], [7.545, 0.778, 5.146], [4.416, 7.71, 5.875], [2.776, 3.269, 6.15], [9.925, 10.409, 11.512], [5.593, 3.934, 7.913], [2.401, 5.958, 5.592], [9.656, 5.201, 7.422], [9.346, 6.672, 6.811], [7.493, 6.464, 11.777], [8.824, 0.057, 5.874], [3.268, 7.145, 11.562], [2.052, 9.781, 10.888], [1.214, 8.791, 9.856], [1.202, 10.078, 5.967], [2.55, 5.073, 8.048], [4.798, 6.534, 8.192], [0.947, 4.178, 11.072], [6.284, 4.406, 10.498], [6.364, 1.635, 5.903], [7.578, 10.391, 14.279], [6.475, 1.238, 7.485], [7.382, 4.842, 11.601], [3.366, 1.736, 6.257], [7.773, 1.135, 8.469], [0.888, 9.844, 7.558], [6.19, 7.452, 11.959], [8.456, 7.984, 7.135], [6.737, 3.186, 5.658], [4.779, 6.683, 11.867], [7.505, 10.445, 9.502], [1.851, 8.677, 5.374], [6.082, 6.004, 17.808], [5.41, 2.258, 24.405], [7.05, 1.418, 21.142], [4.718, 9.63, 17.895], [2.023, 2.206, 21.197], [3.659, 1.109, 24.829], [0.528, 3.961, 17.283], [2.243, 6.455, 12.607], [3.657, 10.175, 23.302], [7.162, 10.174, 23.3], [10.785, 1.288, 21.342], [5.41, 3.511, 22.823], [10.446, 7.395, 20.238], [7.162, 8.801, 24.77], [10.66, 8.8, 24.781], [8.921, 8.763, 22.818], [6.613, 3.52, 15.217], [3.658, 6.362, 24.83], [7.277, 7.538, 20.955], [5.41, 0.786, 23.014], [10.657, 4.92, 23.306], [8.909, 6.039, 23.01], [7.161, 1.109, 24.828], [3.369, 7.532, 20.984], [9.016, 7.335, 16.768], [5.409, 7.508, 24.402], [1.25, 2.359, 15.608], [1.902, 8.762, 22.818], [8.912, 3.513, 22.821], [9.484, 3.073, 19.262], [7.849, 9.162, 16.991], [8.824, 5.247, 16.14], [1.909, 0.79, 23.013], [3.656, 4.922, 23.308], [5.408, 6.036, 23.015], [1.868, 6.325, 20.609], [5.283, 7.761, 18.522], [7.161, 3.55, 24.776], [10.39, 5.514, 13.601], [8.912, 0.789, 23.01], [8.783, 7.707, 14.738], [8.178, 6.451, 18.497], [1.908, 3.511, 22.826], [3.655, 8.802, 24.77], [7.159, 6.361, 24.829], [8.912, 2.256, 24.404], [7.159, 4.922, 23.305], [5.265, 7.802, 20.586], [5.411, 8.761, 22.818], [5.243, 9.761, 20.049], [4.724, 3.276, 19.856], [6.749, 8.78, 15.159], [6.766, 4.005, 17.726], [8.938, 0.267, 19.557], [2.172, 5.808, 18.822], [8.911, 7.508, 24.401], [6.852, 2.189, 13.236], [10.655, 3.548, 24.78], [8.94, 1.806, 20.759], [9.119, 0.076, 17.647], [1.906, 7.509, 24.403], [2.015, 4.364, 15.172], [10.656, 6.357, 24.831], [10.66, 10.17, 23.304], [10.659, 1.105, 24.831], [1.907, 6.037, 23.015], [5.285, 1.336, 20.265], [10.344, 9.09, 17.082], [5.085, 9.377, 16.019], [2.034, 5.548, 16.855], [3.659, 3.551, 24.781], [1.909, 2.255, 24.408], [5.183, 1.124, 18.252], [4.895, 2.915, 16.736], [8.868, 6.325, 20.589], [9.747, 2.724, 15.228], [8.484, 3.459, 16.561], [7.935, 1.621, 16.97], [6.793, 3.369, 13.857], [1.668, 2.798, 19.404], [1.432, 2.471, 13.611], [2.7, 0.595, 10.185], [1.77, 8.873, 15.998], [9.923, 7.275, 13.046], [10.693, 1.512, 17.505], [10.709, 5.091, 21.228], [7.649, 4.951, 21.088], [3.374, 4.747, 21.139], [9.341, 8.94, 12.046], [3.662, 3.987, 12.696], [4.407, 4.938, 17.069], [4.87, 1.6, 15.523], [10.982, 6.748, 16.653], [4.487, 4.558, 20.264], [0.894, 8.343, 14.265], [6.786, 6.944, 16.258], [6.242, 8.135, 13.384], [2.921, 2.648, 16.863], [1.902, 4.34, 13.004], [3.536, 0.98, 21.206], [6.98, 4.492, 13.124]]}, "run_times": ["melt and quench of 2 cells with the learned potential PET-MAD, 64 runs (173 atoms): 2,401 to 6,276 s each on 4 vCPUs (AMD EPYC, Intel Xeon).", "r²SCAN relaxation, 126 runs (173 atoms): 574 to 7,458 s each on 16 vCPUs (AMD EPYC, Intel Xeon).", "HSE06 single point, 4 runs (173 atoms): 693 to 2,666 s each on 16 vCPUs (AMD EPYC, Intel Xeon)."]}